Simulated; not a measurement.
{"film": "amorphous SiOₓ with x = 1.75", "gas": "HF", "method": "Plane-wave PAW DFT in VASP 6.6.1, at Γ, in fixed periodic cells with one neutral molecule or atom of the gas. The learned potential PET-MAD-S 1.6, with D3, proposed the sites and paths, and chose the optimiser's steps. Any structure here was then relaxed on r²SCAN+rVV10's own forces, with a cutoff of 400 eV and VASP's standard PAW datasets for most non-metals. Those settings also gave the vibrations, and leave multiple bonds such as N₂'s about 1% too long. Energies are single points at those structures, with more accurate datasets and a cutoff of 600 eV, in r²SCAN+rVV10, rev-vdW-DF2, PBE0-D3(BJ) and r²SCAN. The last lacks long-range dispersion, and any of them may prefer another site or path than the first's. Spin is assumed to be absent. Energies have no zero-point or thermal term, unless they say so.", "cells": "The film is modelled by 5 periodic cells, with no surface, which were chosen from 12 for a low energy and a wide gap. Each was built from chosen groups, with no dangling bond, by Wooten, Winer and Weaire's bond switching on our own rough springs, at a chosen 2.2 g/cm³, so its chemistry is assumed, and a deposited film has more defects. The learned potential PET-MAD-S 1.6 then relaxed each, with or without a brief anneal, and kept whichever of 30 or more local disturbances lowered it, and r²SCAN+rVV10 relaxed it to zero stress. This case tried 5 of them, with their atoms relaxed again in VASP.", "check_against_measurements": "This case has no verdict of its own. r²SCAN+rVV10's medians, with zero-point energy, were compared with measurements by marks that were set beforehand. For He, Ne, H₂, O₂, Ar and N₂ in plain, melt-quenched amorphous SiO₂ they're 0.07 eV from silica glass's heats of solution on average, and five bind too strongly. That passes the mark of 0.1 eV, but is 64% of their mean size, so it shows little more than that they're small. SiO₂ of ordinary density that was built by bond switching does the same.", "known_errors": "These are in r²SCAN+rVV10, with percentages of the values' mean size. A case's cells scatter by 0.12 eV (33%) on average, as a standard deviation, so a median of five is itself rough. In cells of 22 films, nearly all of light elements, eight k-points, relaxing at the final settings, or single points in a second code (our DFT code) each moved the value by at most 0.006 eV (under 2%) on average, as did eight copies of the cell with one molecule, in the learned potential. A harder search from another seed found a site more than 0.05 eV lower in 1 of 30 cells, by 0.38 eV (57% of that one).", "film_alone": {"atoms_in_a_cell": {"Si": 40, "O": 70}, "density_g_per_cm3": 2.25, "median_gap_at_Γ_eV": {"r²SCAN+rVV10": 4.66, "rev-vdW-DF2": 4.25, "PBE0-D3(BJ)": 6.37, "r²SCAN": 4.71}}, "definitions": "A cell's energy of solution is that of moving one molecule or atom from the vacuum to the lowest site found in that cell, and is negative where it binds. The gas has to stay whole, with no new covalent bond, though it may bind to a metal's ion, and H₂O, NH₃, HF and H₂ to any cation. The potential relaxed it from dozens of starts in each cell, and r²SCAN+rVV10 from the lowest few of those. A real film also has rare sites that cells so small lack, which could hold the first of a gas more tightly. The gas's vibrations are harmonic, with the film held. One whose force constant is negative or under 0.05 eV/Å² is listed as soft, and is raised to that wherever it's used. The film's strain energy is that of its atoms as they stand, with the gas taken away, minus the relaxed film's. Two of the film's atoms count as bonded up to 0.33 Å beyond their covalent radii's sum, but not a metal to a metal, Si or Ge, nor two cations that only share an edge. A bond is listed as broken or made only if their distance also changes by more than 0.5 Å.", "cells_with_a_value": 5, "free_gas_in_r²SCAN+rVV10": {"bonds_Å": [0.929], "wavenumbers_per_cm": [4100]}, "median_energy_of_solution_eV": {"r²SCAN+rVV10": -0.57, "rev-vdW-DF2": -0.45, "PBE0-D3(BJ)": -0.42, "r²SCAN": -0.42}, "methods_with_dispersion_agree": {"on_the_sign": true, "spread_eV": 0.15, "as_a_percent_of_r²SCAN+rVV10's": 26}, "r²SCAN+rVV10's_median_with_the_gas's_zero-point_energy_eV": -0.49, "by_cell": {"cell 1": {"energy_above_the_free_gas_eV": {"r²SCAN+rVV10": -0.49, "rev-vdW-DF2": -0.4, "PBE0-D3(BJ)": -0.37, "r²SCAN": -0.35}, "r²SCAN+rVV10": {"zero-point_energy_above_the_free_gas's_eV": 0.07, "gas's_wavenumbers_per_cm": [70, 120, 180, 560, 730, 3610], "gas's_bonds_Å": [0.95], "nearest_contacts_Å": "H···O 1.77, H···Si 2.61, H···O 2.76, H···O 2.83, F···Si 2.85, F···O 2.87", "gas's_Bader_charge": -0.04, "from_its_centre_to_the_untouched_film's_nearest_atom_Å": 2.74, "film's_largest_move_Å": "O 0.11", "film's_strain_energy_eV": 0.07, "film's_bonds_changed": "none", "gas's_atoms_from_its_centre_Å": "F -0.05 0.00 0.00; H 0.89 -0.07 0.09", "film's_atoms_within_4_Å_of_that_centre": "O 2.58 -0.57 -0.12; O 0.71 2.39 1.33; Si -0.71 2.71 0.60; O -1.85 1.81 1.31; O -3.07 -0.02 -0.13; O 1.44 -2.80 -0.37; O 0.28 1.86 -2.56; Si 2.37 -1.79 -1.22; O 1.61 -1.19 -2.52; Si -2.98 0.68 1.32; Si -0.73 2.81 -1.71; O -2.69 -0.50 2.38; O -2.55 -2.73 -0.29; Si -3.49 -1.46 -0.77; Si 3.85 0.04 0.73"}}, "cell 2": {"energy_above_the_free_gas_eV": {"r²SCAN+rVV10": -0.56, "rev-vdW-DF2": -0.42, "PBE0-D3(BJ)": -0.4, "r²SCAN": -0.39}, "r²SCAN+rVV10": {"zero-point_energy_above_the_free_gas's_eV": 0.08, "gas's_wavenumbers_per_cm": [100, 130, 230, 630, 840, 3430], "gas's_bonds_Å": [0.958], "nearest_contacts_Å": "H···O 1.63, H···Si 2.72, H···O 2.75, H···Si 2.75, F···O 2.79, H···O 2.80", "gas's_Bader_charge": -0.04, "from_its_centre_to_the_untouched_film's_nearest_atom_Å": 2.54, "film's_largest_move_Å": "O 0.18", "film's_strain_energy_eV": 0.1, "film's_bonds_changed": "none", "gas's_atoms_from_its_centre_Å": "F -0.03 0.04 0.01; H 0.55 -0.70 -0.18", "film's_atoms_within_4_Å_of_that_centre": "O 1.58 -1.84 -0.72; O -0.08 2.82 0.20; O 2.07 0.60 1.88; O 0.15 -0.06 -2.88; O -2.21 1.46 1.24; O 0.33 -2.08 2.19; Si 1.40 2.72 -0.48; Si -1.02 2.54 1.47; O 1.17 2.18 -1.99; Si 2.86 1.26 0.64; O -2.72 -1.35 -1.12; Si -0.03 1.55 -2.85; O -0.71 -3.08 -0.96; O 3.34 0.07 -0.35; O -1.47 2.00 -2.28; O -0.04 2.07 2.69; Si 1.06 0.94 3.11; Si 3.05 -1.27 -1.17; Si 0.88 -3.32 -0.84; Si -1.80 -2.40 -1.96; Si 0.05 -1.12 3.49; Si -0.68 -1.24 -3.62"}}, "cell 3": {"energy_above_the_free_gas_eV": {"r²SCAN+rVV10": -0.58, "rev-vdW-DF2": -0.46, "PBE0-D3(BJ)": -0.48, "r²SCAN": -0.43}, "r²SCAN+rVV10": {"zero-point_energy_above_the_free_gas's_eV": 0.08, "gas's_wavenumbers_per_cm": [70, 100, 200, 670, 800, 3470], "gas's_bonds_Å": [0.956], "nearest_contacts_Å": "H···O 1.64, H···Si 2.75, H···O 2.81, H···Si 2.87, F···O 2.90, F···O 3.01", "gas's_Bader_charge": -0.04, "from_its_centre_to_the_untouched_film's_nearest_atom_Å": 2.53, "film's_largest_move_Å": "O 0.09", "film's_strain_energy_eV": 0.07, "film's_bonds_changed": "none", "gas's_atoms_from_its_centre_Å": "F -0.03 0.00 0.04; H 0.50 0.00 -0.76", "film's_atoms_within_4_Å_of_that_centre": "O 1.53 -0.26 -2.01; O -2.32 -1.38 1.15; O 1.64 1.11 2.29; O -2.74 -0.45 -1.29; Si 1.80 -2.20 1.30; O 2.42 -1.98 -0.19; Si -2.55 -1.78 -0.38; O -1.32 -2.73 -0.86; O 0.40 -3.01 1.11; Si 2.04 -0.38 2.76; Si 2.70 -1.38 -1.65; O -2.07 0.78 2.67; Si -2.31 -0.84 2.66; O 0.88 3.28 -1.41; Si 1.18 0.29 -3.53; Si -0.30 -3.76 -0.15; O -3.24 2.06 -0.50; O -0.38 0.01 -3.86; O -1.10 -1.59 3.47"}}, "cell 4": {"energy_above_the_free_gas_eV": {"r²SCAN+rVV10": -0.68, "rev-vdW-DF2": -0.57, "PBE0-D3(BJ)": -0.54, "r²SCAN": -0.52}, "r²SCAN+rVV10": {"zero-point_energy_above_the_free_gas's_eV": 0.08, "gas's_wavenumbers_per_cm": [90, 100, 210, 700, 740, 3470], "gas's_bonds_Å": [0.956], "nearest_contacts_Å": "H···O 1.67, H···O 2.68, H···Si 2.77, H···Si 2.87, F···O 2.88, F···O 2.93", "gas's_Bader_charge": -0.04, "from_its_centre_to_the_untouched_film's_nearest_atom_Å": 2.61, "film's_largest_move_Å": "O 0.08", "film's_strain_energy_eV": 0.07, "film's_bonds_changed": "none", "gas's_atoms_from_its_centre_Å": "F 0.02 -0.03 0.03; H -0.35 0.61 -0.58", "film's_atoms_within_4_Å_of_that_centre": "O -1.05 1.60 -1.73; O -0.27 -1.80 2.28; O 2.11 -1.80 1.06; Si -1.16 -0.53 2.77; O 0.00 2.56 1.66; O 0.15 -1.38 -2.74; Si 2.83 -1.27 -0.32; Si 0.20 1.41 2.83; O 1.36 2.42 -1.56; O 3.17 0.33 -0.30; O -2.57 -0.40 1.94; Si 1.43 -2.16 -2.04; Si 0.92 -2.71 1.69; O 1.76 0.89 2.74; Si -0.01 2.72 -2.33; Si -2.45 1.15 -2.46; O 0.27 -3.70 0.57; O -2.16 -0.23 -3.25"}}, "cell 5": {"energy_above_the_free_gas_eV": {"r²SCAN+rVV10": -0.57, "rev-vdW-DF2": -0.45, "PBE0-D3(BJ)": -0.42, "r²SCAN": -0.42}, "r²SCAN+rVV10": {"zero-point_energy_above_the_free_gas's_eV": 0.08, "gas's_wavenumbers_per_cm": [100, 150, 230, 700, 810, 3390], "gas's_bonds_Å": [0.96], "nearest_contacts_Å": "H···O 1.64, H···Si 2.66, H···O 2.69, H···O 2.73, F···O 2.74, H···Si 2.89", "gas's_Bader_charge": -0.05, "from_its_centre_to_the_untouched_film's_nearest_atom_Å": 2.57, "film's_largest_move_Å": "O 0.14", "film's_strain_energy_eV": 0.09, "film's_bonds_changed": "none", "gas's_atoms_from_its_centre_Å": "F 0.00 -0.01 -0.05; H -0.01 0.16 0.90", "film's_atoms_within_4_Å_of_that_centre": "O -0.37 0.75 2.39; O 0.11 -0.61 -2.71; O -2.51 -0.94 0.76; O 1.79 -1.82 1.14; Si -2.85 -0.36 -0.76; Si -1.37 -1.21 -2.39; O 2.16 -1.68 -1.43; O -0.80 2.85 -0.92; Si 1.64 -2.67 -0.24; Si -2.11 2.48 0.00; O -2.92 1.27 -0.74; Si -1.65 1.81 2.19; Si 1.72 -0.79 -2.71; O -1.23 -2.72 -1.79; Si -0.50 -3.48 -0.55; O -1.26 -3.24 0.88; Si -2.36 -2.32 1.63; Si 0.54 0.41 3.72; O 2.44 0.65 -2.86; O 1.80 -0.53 3.35; Si 2.60 -1.67 2.52"}}}, "run_times": ["r²SCAN+rVV10 relaxation and vibrations of the free gas, in VASP (2 atoms): 341 s on 16 vCPUs (Intel Xeon).", "single points in r²SCAN+rVV10, then rev-vdW-DF2, then r²SCAN, then PBE0-D3(BJ), in VASP, 16 runs (2 to 112 atoms): 238 to 1,983 s each on 16 vCPUs (AMD EPYC, Intel Xeon).", "r²SCAN+rVV10 relaxation of the film alone, in VASP, 7 runs (110 atoms): 211 to 839 s each on 16 vCPUs (AMD EPYC, Intel Xeon).", "the search for sites and paths with the learned potential PET-MAD-S 1.6, 5 runs (112 atoms): 1,370 to 9,932 s each on 16 vCPUs (AMD EPYC, Intel Xeon).", "r²SCAN+rVV10 relaxation of the gas at a site, in VASP, 20 runs (112 atoms): 220 to 898 s each on 16 vCPUs (AMD EPYC, Intel Xeon).", "r²SCAN+rVV10 search for the saddle at a top, in VASP, 30 runs (112 atoms): 370 to 4,424 s each on 16 vCPUs (AMD EPYC, Intel Xeon).", "r²SCAN+rVV10 relaxations from both sides of the highest top, in VASP, 5 runs (112 atoms): 892 to 1,684 s each on 16 vCPUs (AMD EPYC, Intel Xeon).", "single points in r²SCAN+rVV10, in VASP, 10 runs (110 atoms): 280 to 609 s each on 16 vCPUs (AMD EPYC, Intel Xeon).", "r²SCAN+rVV10 vibrations of the gas in the held film, in VASP, 10 runs (112 atoms): 645 to 1,849 s each on 16 vCPUs (AMD EPYC, Intel Xeon)."]}